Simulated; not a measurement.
{"material": "amorphous In₉₀Mg₁₀ oxide", "nominal_atomic_percent": {"In": 36.73, "Mg": 4.08, "O": 59.18}, "how_its_cells_were_made": "The learned potential PET-MAD-S 1.6 cooled 6 melts of about 98 atoms (starting temperature 3200 to 3400 K) at 69 to 75 K/ps, with its pressure corrected to DFT's, to 45% of their starting temperature, and then to 300 K in a few ps. VASP, in r²SCAN+rVV10 without spin, then relaxed each glass's atoms and volume at 0 K. Springs kept the hot anions from pairing. So fast a quench leaves more disorder than a real glass has, and the composition may really crystallise or unmix.", "cell": "Number 4 of 6. One cell's values scatter about the glass's.", "atoms_in_the_cell": {"In": 36, "Mg": 4, "O": 58}, "structure": {"method": "A learned potential's quench, last relaxed in r²SCAN+rVV10 by our DFT code.", "cubic_cell_side_angstrom": 10.979, "positions_angstrom": {"In": [[3.07, 9.01, 8.89], [7.86, 7.81, 1.94], [7.99, 7.96, 9.0], [2.11, 7.71, 2.61], [0.24, 4.92, 1.29], [6.08, 2.19, 6.42], [2.51, 5.95, 9.53], [0.12, 7.46, 7.48], [5.28, 6.67, 0.3], [2.96, 7.49, 5.94], [10.68, 2.66, 6.73], [5.58, 1.9, 2.85], [3.34, 3.45, 1.52], [5.59, 6.06, 7.55], [8.19, 4.96, 6.02], [8.23, 2.38, 0.29], [9.26, 10.55, 10.67], [2.89, 4.29, 6.71], [10.41, 9.79, 2.95], [9.03, 1.7, 4.01], [4.98, 8.72, 2.8], [6.1, 0.39, 8.9], [1.66, 2.35, 4.01], [5.13, 3.62, 9.86], [5.22, 5.6, 3.85], [8.57, 4.91, 9.48], [8.77, 10.59, 7.17], [0.52, 2.86, 9.69], [8.1, 4.64, 2.44], [10.82, 8.04, 10.74], [5.69, 9.26, 6.48], [3.41, 0.91, 10.45], [8.52, 7.93, 5.17], [2.94, 10.59, 3.9], [0.23, 5.41, 4.57], [3.09, 1.14, 7.24]], "Mg": [[0.62, 10.16, 5.88], [5.92, 10.43, 0.69], [0.5, 1.02, 1.2], [7.07, 10.48, 3.93]], "O": [[4.81, 2.11, 0.67], [4.99, 0.2, 6.93], [4.44, 7.95, 7.5], [2.33, 10.95, 8.87], [3.7, 7.49, 10.22], [1.17, 3.75, 5.46], [1.98, 0.67, 5.48], [4.05, 4.89, 0.14], [10.02, 8.92, 6.31], [9.3, 4.34, 0.45], [1.24, 7.81, 9.32], [4.17, 9.05, 4.83], [8.69, 10.87, 2.98], [1.82, 6.03, 7.34], [5.67, 10.81, 2.59], [6.91, 9.51, 8.29], [10.16, 0.75, 6.01], [10.04, 5.0, 2.98], [4.71, 10.33, 10.15], [1.88, 2.05, 0.26], [10.12, 1.55, 10.81], [1.57, 2.63, 7.87], [6.82, 8.34, 3.71], [4.17, 6.79, 2.47], [7.36, 7.03, 6.76], [6.7, 6.3, 9.47], [6.94, 5.99, 1.47], [9.32, 3.36, 5.25], [8.79, 8.42, 0.14], [6.83, 1.49, 4.58], [4.03, 2.69, 6.07], [1.12, 4.7, 10.4], [9.9, 3.57, 8.45], [9.49, 7.92, 3.26], [4.32, 5.8, 5.72], [1.78, 8.88, 6.92], [10.97, 10.04, 0.9], [1.83, 6.66, 4.36], [6.1, 8.53, 0.96], [9.9, 6.21, 5.97], [7.26, 5.41, 4.21], [7.76, 2.59, 2.31], [0.03, 1.39, 3.06], [4.07, 4.86, 8.44], [7.55, 1.29, 7.69], [6.63, 4.17, 7.09], [7.14, 3.47, 9.95], [1.12, 9.44, 4.0], [4.87, 3.82, 2.95], [0.75, 6.96, 1.28], [7.52, 9.82, 5.67], [9.64, 9.65, 8.89], [7.38, 0.46, 10.8], [9.66, 6.69, 9.05], [4.52, 1.92, 8.88], [1.66, 4.01, 2.56], [3.28, 1.5, 3.03], [3.12, 9.45, 2.11]]}}, "density": {"method": "The volume that VASP's r²SCAN+rVV10 gave after the learned potential's quench.", "known_error": "It was 4% from the measured density (root mean square) in 45 oxide glasses and dense films.", "g_per_cm3": 6.47}, "thermal_conductivity": {"method": "Calculated by the harmonic theory of Allen and Feldman, in r²SCAN+rVV10 without spin, by our plane-wave PAW DFT code. That relaxed the cell's atoms again at its volume, to 0.003 eV/Å, and found its force constants by perturbation theory, at 500 eV and Γ. They were interpolated to 4×4×4 wavevectors, with the long-ranged forces of the Born charges. A mode's diffusivity sums its couplings to the others by the heat flux, and we gave that sum's delta function a Gaussian's standard deviation of 1 meV, which is four spacings of the lower half of the modes. The modes have Bose–Einstein statistics, and the structure is frozen at every temperature. Anharmonicity, the long free paths of sound waves, any electrons' heat and a film's interfaces are left out.", "known_error": "It usually reads low, and it failed its check on films. For about 55 bulk oxide glasses at room temperature, it gave a median 0.8 of the measured value, and 0.65 to 1.1 for eight in ten. About a quarter of those were measured as diffusivities, which we multiplied by our own heat capacities. For 19 oxide and nitride films the median was 0.8 too, but that range was 0.5 to 1.6, and it predicted the changes between one laboratory's films no better than assuming none. In–Zn and In–Ga–Zn oxides read 0.45 to 0.75, and no oxide of Hf or Zr could be checked. Other temperatures are nearly unchecked, and the cold values can be much lower still, as Si₃N₄'s was at 100 K.", "at_300_k_w_per_m_k": 0.736, "along_x_y_and_z_at_300_k_w_per_m_k": [0.772, 0.756, 0.679], "by_temperature_w_per_m_k": {"100 K": 0.433, "150 K": 0.555, "200 K": 0.639, "250 K": 0.696, "300 K": 0.736, "400 K": 0.783, "500 K": 0.809, "600 K": 0.824}}, "dielectric_response": {"method": "Perturbation theory in r²SCAN+rVV10 by our DFT code, on a shifted 2×2×2 mesh, with the ions' part from the harmonic modes at Γ. One soft mode can dominate that part in a cell.", "known_error": "These weren't themselves checked against measurements. In 356 oxide cells both constants were a median 2% above those of a method in VASP, whose static constant erred by about 25% against measured oxides. That one was 1.6 to 1.8 times too high for five of nine films with much La or Zr, and only 0.4 to 0.6 of the four highest measured constants, those of Nb₂O₅, SrTa₂O₆, LaLuO₃ and a bismuth borate.", "electronic_dielectric_constant": 4.36, "static_dielectric_constant": 15.9, "mean_born_charges_e": {"In": 3.2, "Mg": 2.02, "O": -2.12}}, "run_times": ["r²SCAN+rVV10 relaxation, perturbation theory with a field and Allen–Feldman sums in our DFT code (98 atoms): 639 s on 16 vCPUs (AMD EPYC)."]}